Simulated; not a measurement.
{"formula": "SrMgSn", "space_group": "Pnma", "property": "Raman spectrum", "method": {"name": "harmonic modes at Γ, from force constants by perturbation theory in r²SCAN", "program": "The DFT code, with our own scripts for the modes and their symmetries", "known_error": "In our tests on 8 metals, half of 23 measured Raman lines were met within 2.1%, but three were 13 to 15% off."}, "notes": ["The lines' areas aren't calculated.", "The k-points can move a metal's low modes far: in our tests a denser mesh raised one by half in one metal, and made a large imaginary one real in another.", "The values leave out spin–orbit coupling."], "caution": "Some of these results are doubtful; see the notes after them.", "values": {"lines_allowed_by_symmetry": 18, "strongest_line_cm-1": null, "strongest_line_percent_of_area": null, "strongest_line_efficiency_1e-9_per_cm_per_sr": null, "total_efficiency_1e-9_per_cm_per_sr": null, "lines": [{"frequency_cm-1": 62, "symmetry": "Ag", "kinetic_energy_and_motion": "Sn 66%, Sr 27%"}, {"frequency_cm-1": 82, "symmetry": "Ag", "kinetic_energy_and_motion": "Sr 61%, Sn 38%"}, {"frequency_cm-1": 83, "symmetry": "B3g", "kinetic_energy_and_motion": "Sn 84%"}, {"frequency_cm-1": 84, "symmetry": "B1g", "kinetic_energy_and_motion": "Sn 65%, Sr 34%"}, {"frequency_cm-1": 92, "symmetry": "B2g", "kinetic_energy_and_motion": "Sn 55%, Sr 43%"}, {"frequency_cm-1": 98, "symmetry": "Ag", "kinetic_energy_and_motion": "Sn 60%, Sr 36%"}, {"frequency_cm-1": 100, "symmetry": "B1g", "kinetic_energy_and_motion": "Sr 61%, Sn 28%"}, {"frequency_cm-1": 101, "symmetry": "B3g", "kinetic_energy_and_motion": "Sr 92%"}, {"frequency_cm-1": 103, "symmetry": "B2g", "kinetic_energy_and_motion": "Sn 65%, Sr 29%"}, {"frequency_cm-1": 109, "symmetry": "Ag", "kinetic_energy_and_motion": "Sr 63%, Sn 26%"}, {"frequency_cm-1": 113, "symmetry": "B2g", "kinetic_energy_and_motion": "Sr 69%, Sn 30%"}, {"frequency_cm-1": 121, "symmetry": "B2g", "kinetic_energy_and_motion": "Sr 49%, Sn 47%"}, {"frequency_cm-1": 179, "symmetry": "B2g", "kinetic_energy_and_motion": "Mg 94%"}, {"frequency_cm-1": 184, "symmetry": "Ag", "kinetic_energy_and_motion": "Mg 84%"}, {"frequency_cm-1": 215, "symmetry": "Ag", "kinetic_energy_and_motion": "Mg 93%"}, {"frequency_cm-1": 218, "symmetry": "B1g", "kinetic_energy_and_motion": "Mg 88%"}, {"frequency_cm-1": 223, "symmetry": "B3g", "kinetic_energy_and_motion": "Mg 91%"}, {"frequency_cm-1": 227, "symmetry": "B2g", "kinetic_energy_and_motion": "Mg 93%"}], "optical_modes_by_where_symmetry_allows_them": {"Raman": "6Ag + 3B1g + 6B2g + 3B3g", "infrared": "5B1u + 2B2u + 5B3u", "neither Raman nor infrared": "3Au"}}, "structure": {"cell": {"a": 8.209, "b": 4.888, "c": 8.856}, "sites": [["Sr", "4c", 0.0109, 0.25, 0.1895], ["Mg", "4c", 0.1474, 0.25, 0.5678], ["Sn", "4c", 0.2788, 0.25, 0.8931]], "relaxed_in": "r²SCAN", "starting_structure": "a measured one from the Crystallography Open Database"}, "ground_state": {"method": "r²SCAN", "program": "dft", "energy_above_hull_meV_per_atom": 0, "magnetic_order": "none"}, "notes_on_the_results": {"notes": ["In r²SCAN the crystal has no gap, so any laser would be in resonance.", "A separate calculation of its harmonic spectrum, by frozen waves, found no imaginary mode at its own wavevectors.", "The remaining notes are on the crystal's structure and ground state.", "The ground state's bands, in r²SCAN, touch or overlap only slightly, and that functional can close a real gap."]}, "run_times": {"this_property": ["r²SCAN DFPT Γ-point phonons with their ground state (12 atoms, 240 k-points): 17 min on 16 vCPUs (AMD EPYC)."]}}